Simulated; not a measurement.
{"formula": "Mo5Si3", "space_group": "I4/mcm", "property": "dilute substitutional solute", "of": {"solute": "B", "on_the_site_of": "Si"}, "method": {"name": "r²SCAN supercell, relaxed in a fixed cell and corrected for its strain", "program": "dft", "known_error": "In pure non-magnetic metals, plain r²SCAN missed 22 measured heats of solution by 0.13 eV on average and up to 0.5, 32 changes of volume by 0.6 Å³ and up to 3.8, with transition metals' the worst, and 18 bindings with a vacancy by 0.07 eV and up to 0.2, and all three heats at saturation were 0.3 to 0.7 eV too high; no compound was checked."}, "notes": ["One atom of B took the place of one of Si in a supercell of 48 atoms that repeats every 9.6 Å, and the atoms were relaxed in the fixed cell. Each of two unlike sites was calculated.", "No site between the atoms was calculated, and B usually prefers one in a metal. Each relaxation kept its starting symmetry, so a lower form with less would have been missed. Zero-point motion and the entropy of vibrations are left out.", "An element's sites are numbered in the order in which the structure lists them."], "values": {"replaces": "Si", "site": ["Si", "4a", 0, 0, 0.25], "heat_of_solution_from_its_element_eV": -0.13, "chemical_potential_of_the_replaced_atom_for_that_heat_from_its_element_eV": -0.75, "heat_of_solution_at_saturation_eV": 0.73, "change_of_volume_Å3_per_solute_atom": -6.3}, "structure": {"cell": {"a": 9.64, "c": 4.895}, "sites": [["Mo", "4b", 0, 0.5, 0.25], ["Mo", "16k", 0.0768, 0.2239, 0], ["Si", "4a", 0, 0, 0.25], ["Si", "8h", 0.1672, 0.6672, 0]], "relaxed_in": "r²SCAN", "starting_structure": "a measured one from the Crystallography Open Database"}, "ground_state": {"method": "r²SCAN", "program": "dft", "energy_above_hull_meV_per_atom": 0, "magnetic_order": "none"}, "notes_on_the_results": {"notes": ["Its heat of solution on Si1 is −0.13 eV, counted from α-rhombohedral B (space group R-3m), so dissolving it gives off heat. That is for the growth of the host that favours the solute most, with a chemical potential, counted from the element at 0 K, of −0.75 eV for Si, in equilibrium with solid Mo₃Si from the Materials Project. It would be 0.25 eV on Si2. At saturation the heat on Si1 is 0.73 eV, with chemical potentials, counted from the elements at 0 K, of −0.86 eV for B and −0.75 eV for Si, in equilibrium with solid Mo₃Si from the Materials Project and solid MoB from the Materials Project. The higher that is, the less dissolves there. The other elements' sites weren't calculated, and may be cheaper.", "Relaxing moves the nearest atoms: 2 Si by 0.06 Å inwards on average; 8 Mo by 0.07 Å inwards on average. By the cell's stress and the host's bulk modulus, each atom of B would shrink the crystal by 6.3 Å³, or 44% of a mean atom's volume. For the fixed cell's strain, 0.03 eV has been taken off its energy there. No moment was put on the solute."]}, "run_times": {"this_property": ["Choice of a supercell: 2 s on 16 vCPUs (AMD EPYC).", "r²SCAN single point, 7 runs: from 32 s (48 atoms, 3×3×3 k-mesh, spin-polarised) to 1.7 min (48 atoms, 200 k-points) on 16 vCPUs (AMD EPYC), summing to 6.8 min.", "r²SCAN relaxation in a fixed cell, 4 runs (48 atoms, 3×3×3 k-mesh): from 28 s (6 steps) to 52 s (7 steps) on 16 vCPUs (AMD EPYC), summing to 2.3 min.", "Together these used 2.4 vCPU-hours.", "Its runs, timed or not, include those on the perfect crystal, but not any shared ones behind its elements' energies and its competing phases."]}}